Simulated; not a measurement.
{"formula": "Si", "space_group": "P2_1/m", "property": "electric field gradients and quadrupole couplings", "method": {"name": "r²SCAN", "program": "dft", "known_error": "In our tests on 74 crystals, 83 quadrupole couplings of various elements lay typically 10% from the measured ones, and within 25% four times in five, though small ones can be far off."}, "notes": ["The gradients are for atoms at rest. Vzz is the tensor's principal value of largest size. A site's number counts its element's sites in the structure's order."], "caution": "Some of these results are doubtful; see the notes after them.", "values": {"sites": {"Si1": {"Vzz_1e21_V_per_m2": -0.68, "asymmetry": 0.9, "Vzz_axis": "along c (towards a neighbouring Si)"}, "Si2": {"Vzz_1e21_V_per_m2": 0.141, "asymmetry": 0.96, "Vzz_axis": "at 63° to its shortest bond (to Si)"}, "Si3": {"Vzz_1e21_V_per_m2": -0.127, "asymmetry": 0.76, "Vzz_axis": "at 37° to its shortest bond (to Si)"}, "Si4": {"Vzz_1e21_V_per_m2": 0.76, "asymmetry": 0.14, "Vzz_axis": "at 82° to its shortest bond (to Si)"}, "Si5": {"Vzz_1e21_V_per_m2": 0.3, "asymmetry": 0.46, "Vzz_axis": "towards a neighbouring Si"}, "Si6": {"Vzz_1e21_V_per_m2": 0.63, "asymmetry": 0.64, "Vzz_axis": "at 47° to its shortest bond (to Si)"}, "Si7": {"Vzz_1e21_V_per_m2": 0.84, "asymmetry": 0.26, "Vzz_axis": "at 89° to its shortest bond (to Si)"}, "Si8": {"Vzz_1e21_V_per_m2": 1.01, "asymmetry": 0.37, "Vzz_axis": "along a"}, "Si9": {"Vzz_1e21_V_per_m2": 0.127, "asymmetry": 0.47, "Vzz_axis": "along b"}}}, "structure": {"cell": {"a": 6.631, "b": 3.844, "c": 14.768, "beta": 98.49}, "sites": [["Si", "2e", 0.011, 0.25, 0.2871], ["Si", "2e", 0.2303, 0.25, 0.9219], ["Si", "2e", 0.2835, 0.25, 0.0832], ["Si", "2e", 0.4811, 0.25, 0.6951], ["Si", "2e", 0.5367, 0.25, 0.8586], ["Si", "2e", 0.7081, 0.25, 0.3538], ["Si", "2e", 0.8102, 0.25, 0.6527], ["Si", "2e", 0.8944, 0.25, 0.5021], ["Si", "2e", 0.9581, 0.25, 0.1277]], "relaxed_in": "r²SCAN", "starting_structure": "a calculated one from the Open Quantum Materials Database"}, "ground_state": {"method": "r²SCAN", "program": "dft", "energy_above_hull_meV_per_atom": 37, "magnetic_order": "none"}, "notes_on_the_results": {"notes": ["By Löwdin's projections, Si4's p orbital along the axis of Vzz holds 0.92 electrons, and the two across it 0.93 each on average; Si7's p orbital along the axis of Vzz holds 0.94 electrons, and the two across it 0.93 each on average; Si8's p orbital along the axis of Vzz holds 0.93 electrons, and the two across it 0.93 each on average. These counts move charge from anions to cations, so they compare only between sites with like neighbours, and to about 0.03 electron. In our tests an imbalance of under 0.2 electron followed the gradient poorly.", "Where the asymmetry is near 1, Vzz's sign and axis say little.", "The remaining notes are on the crystal's structure and ground state.", "Another structure of this formula, a measured one (COD 4104917) in space group Fd-3m, lies 37 meV per atom below the crystal.", "At its size, the gap in r²SCAN is typically 20 to 40% too narrow, by our tests, and can be under half the real one."]}, "run_times": {"this_property": ["r²SCAN single point with electric field gradients (18 atoms, 100 k-points): 4 s on 16 vCPUs (AMD EPYC).", "r²SCAN single point (18 atoms, 100 k-points): 6 s on 16 vCPUs (AMD EPYC).", "Together these used 2.7 vCPU-minutes."]}}